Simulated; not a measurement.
{"formula": "AgSnGe2Se4", "space_group": "Fmm2", "property": "plasma frequency and Fermi velocity", "method": {"name": "r²SCAN", "program": "The DFT code and BoltzTraP2 26.3.1", "known_error": "In our tests on 28 metals, its plasma frequencies missed the measured ones by 13% in the median and were mostly too high, most of all in the magnets Fe and FeSn, at 1.7 and 2.6 times the measured."}, "notes": ["BoltzTraP2 interpolated the bands from 503 irreducible k-points. The sums over the Fermi surface are at 300 K, without spin–orbit coupling. The plasma frequency is Drude's, unscreened. All electrons are taken to have one mean free path λ, which isn't calculated. Correlations that make electrons heavier are left out."], "values": {"plasma_frequency_eV": 3.06, "rms_fermi_velocity_1e5_m_per_s": 5.15, "resistivity_times_mean_free_path_1e-16_ohm_m2": 28.5, "lowest_plasma_frequency_eV": 2.9, "highest_plasma_frequency_eV": 3.19, "resistivity_times_mean_free_path_along_best_axis_1e-16_ohm_m2": 25.6, "resistivity_times_mean_free_path_along_worst_axis_1e-16_ohm_m2": 33.4}, "structure": {"cell": {"a": 7.91, "b": 11.386, "c": 8.221}, "sites": [["Ag", "4a", 0, 0, 0], ["Sn", "4a", 0, 0, 0.4972], ["Ge", "8b", 0.25, 0.25, 0.2574], ["Se", "8c", 0, 0.2499, 0.9655], ["Se", "8d", 0.2485, 0, 0.7389]], "relaxed_in": "r²SCAN", "starting_structure": "a calculated one from the Alexandria database"}, "ground_state": {"method": "r²SCAN", "program": "dft", "energy_above_hull_meV_per_atom": 73, "magnetic_order": "none"}, "notes_on_the_results": {"notes": ["The plasma frequency is 3.19 eV along c, 3.10 along a and 2.90 along b, with a root mean square of 3.06. On their own k-mesh, these sums have 0.31 states per eV and atom at the Fermi level.", "The resistivity times λ is 25.6 × 10⁻¹⁶ Ω m² along c, 27.6 along a and 33.4 along b, with a harmonic mean of 28.5."]}, "run_times": {"this_property": ["r²SCAN single point with band energies (8 atoms, 245 k-points, bands at 79 k-points): 41 s on 4 vCPUs (AMD EPYC).", "r²SCAN single point with band energies, 4 runs (8 atoms, 245 k-points): from 14 s (bands at 195 k-points) to 32 s (bands at 320 k-points) on 16 vCPUs (AMD EPYC), summing to 95 s.", "BoltzTraP2, band interpolation and Boltzmann transport, 3 runs (8 atoms): from 3 s (4 bands, 195 irreducible k-points) to 5 s (4 bands, 503 irreducible k-points) on 4 vCPUs (AMD EPYC), summing to 12 s.", "Together these used 29 vCPU-minutes."]}}